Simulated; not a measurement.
{"title": "CH₃F adding across the Si–N back bond (to *NH) of (*N)₂(*NH)SiF, on β-Si₃N₄(0001) with 6.0 NH₂ and 6.0 NH per nm²", "sort": "addition across a back bond", "process": "chemical etching, by neutral molecules or atoms in a vacuum, with no ions, light or solvent", "equation": "(*N)₂(*NH)SiF + CH₃F(g) → (*N)₂SiF₂···*NH(CH₃)", "notation": "A star marks an atom that is bound to the rest of the solid, a dot a dangling bond, and (g) one molecule or atom in the gas.", "surface": "β-Si₃N₄(0001) with 6.0 NH₂ and 6.0 NH per nm². On the reacting Si atom, F took the place of NH₂.", "molecules": ["CH₃F, fluoromethane"], "series": [{"series": "A molecule breaks one of a surface atom's bonds (the proton's relay: none; the surface: β-Si₃N₄(0001) with 6.0 NH₂ and 6.0 NH per nm²; the site: 1; the bond: to *NH (a back bond); the atom's end groups: F; the atom's bonds to the solid: 3)", "what_changes": "the etchant", "here": "CH₃F"}, {"series": "A molecule breaks one of a surface atom's bonds (the etchant: CH₃F; the proton's relay: none; the atom's end groups: F; the atom's bonds to the solid: 3; the kind of bond: one to the solid)", "what_changes": "the surface and its site", "here": "β-Si₃N₄(0001) with 6.0 NH₂ and 6.0 NH per nm²; site 1; (*N)₂(*NH)SiF; bond to *NH (a back bond)"}, {"series": "A molecule breaks one of a surface atom's bonds (the etchant: CH₃F; the proton's relay: none; the surface: β-Si₃N₄(0001) with 6.0 NH₂ and 6.0 NH per nm²; the site: 1; the atom's end groups at first: F; the kind of bond: one to the solid; the earlier steps' gas: HF)", "what_changes": "the number of earlier steps on that atom", "here": "0, (*N)₂(*NH)SiF, bond to *NH (a back bond)"}], "method": {"slab": "The slab was cut from the bulk crystal, with five atomic planes. Its lowest layers are held at the bulk's places, and their cut bonds are capped with H. Its top was annealed with the learned potential PET-MAD-S 1.6, and r²SCAN+rVV10 then chose among several forms. For this record DFT relaxed all but the 60 held atoms of the slab's 157 (Si₄₅N₆₈H₄₃F), in a periodic cell of 13.16 by 13.16 Å at 120° (1.50 nm²) that is 25 Å high. The cell's sides and the held atoms' places were set beforehand, with our DFT code, another plane-wave PAW code.", "dft": "Plane-wave PAW DFT in VASP 6.6.1, with a cutoff of 500 eV, the Γ point alone, Gaussian smearing of 0.01 eV and a dipole correction. Each gas is one molecule in a box, at the same cutoff. The PAW datasets are VASP's C_GW_new, F_GW_new, H_GW, N_GW_new and Si, whose projectors are applied in real space on slabs. Structures were converged on r²SCAN+rVV10's own forces, to 0.03 eV/Å unless a doubt says otherwise, by our optimiser, in which a learned potential only chooses the next point. Each energy is then a single point from a fresh start, with its total moment held at a whole number. Where a closed shell on a slab had orbitals that polarise easily, or a narrow gap, a start with opposed moments was tried too, and a triplet if that won, if the gap was narrow or, in r²SCAN+rVV10, if one atom had filled and empty levels close together. A molecule with a small gap was tried at other total moments. Other methods began from r²SCAN+rVV10's moments, and on a slab kept an open shell's total. The lowest state is given, and that search can miss a lower one. The values in HSE06-D3(BJ), rev-vdW-DF2 and RPBE are such single points on r²SCAN+rVV10's structures, and not those methods' own minima or saddles. RPBE has no dispersion term, so can put a state that dispersion binds, as it does a large adsorbed molecule, far too high. Short launches in RPBE start each run, seed its spins, and print the charges of r²SCAN+rVV10's orbitals, which they then hold still. Their energies and forces, of which VASP can warn, aren't used. HSE06's exact exchange is on VASP's coarser grid (PRECFOCK = Fast), which by an estimate puts about 1% of such cases off by 0.02 to 0.05 eV, or over 10% of a small value.", "search": "Paths were searched with the potential PET-MAD (PET-MAD-S 1.6, learned from r²SCAN without spin), with D3(BJ) added. From 1 choice of reacting atoms it relaxed 283 poses with the bonds half made, tried to climb from 1 of them to saddles, and drove the bonds from 30 other starts, and found 21 paths, repeats included. One of the lowest paths was then tried in DFT. A path, or another reaction altogether, may exist. Beside those counts, a second search from 21 new starts, with another learned potential, offered DFT no further path.", "zero_point_terms": "They are harmonic, from the vibrations of 12 atoms at and around the reacting bonds, with all the others held. DFT's are from central differences of 0.03 Å, which soften the turning of an X–H, so that a free H₂'s or HF's reads up to about 200i cm⁻¹. "}, "known_errors": ["Where 17 saddles from the same search were set against experiments, mostly for small molecules on silicon and metals, r²SCAN+rVV10's energy from the gas was off by 0.38 eV on average (70% of their mean size), and too low in 16. Against seven measured activation energies of eliminations from silanes, halodisilanes and germanes in the gas, r²SCAN+rVV10 with zero-point terms was off by 0.18 eV on average (8%), and missed our mark on the changes between like reactions (0.28 eV off, or about 100% of their mean size). On those molecules ωB97M-V (7%) and CCSD(T) (5%) met our marks. The highest step of one atom's removal didn't predict the measured activation energies of eight whole etches of Si and SiO₂, and missed our mark. Three of those, all by halogens or their atoms, had a stage for which no path to a stable product was found, and the other five were off by 0.8 eV on average (about 80%). These checks, and any counts of repeated searches, are from calculations in our DFT code, another code. The quickest 26 of 28 steps that were searched afresh in both codes had the same sort of outcome, though in one a search found only a part of the path. Their r²SCAN+rVV10 barriers and other energies differed by a mean 0.018 eV (under 2%), and by at most 0.05 eV but for two reaction energies (0.13 and 0.28 eV), whose searches probably found different products. The other 2 weren't compared.", "In a random 44 steps with a whole barrier, a harder search from another seed moved that by a mean 0.04 eV (3%), and lowered no highest saddle by over 0.05 eV, but in two it found only a barrier 0.3 or 0.5 eV (5 or 48%) higher. Of eight with a partial or stray path, it lowered one by 1.05 eV (75% of those barriers' mean). Of 11 with no barrier, it gave a saddle in one. ", "Energies are electronic ones, extrapolated to no smearing, with no zero-point, thermal or entropy terms and no spin–orbit coupling. They hold for this slab and coverage, and the slab's size wasn't varied for this case."], "doubts": ["The crystal's own narrow channels run straight through the slab, to its held back."], "reacting_bonds": {"mechanism_searched": "The reacting Si atom gains F, and its N gains CH₃. The learned potential found no product in which those two stay apart, so they may keep a dative bond (···).", "where_the_product's_search_began": "directly", "bonds_to_form": ["Si85–F162", "N99–C158"], "bonds_to_break": ["F162–C158"], "bonds_free_to_break_or_stay": ["Si85–N99"]}, "outcome": "No path for this step was found, so the barrier is unknown. The search ended thus: “It reacted in another way first.” The product is the lowest that a separate search with the potential found, relaxed by DFT.", "values": [{"quantity": "barrier", "definition": "No path was found.", "eV": null}, {"quantity": "adsorption energy", "definition": "The energy of the adsorbed complex less that of the reactants apart. It's negative where the gas binds, before it reacts. Only places near the reacting sites were searched.", "eV": {"r²SCAN+rVV10": -0.29, "HSE06-D3(BJ)": -0.26, "rev-vdW-DF2": -0.25, "RPBE": 0.04}, "agreement": "The slab's 3 methods with dispersion agree on the sign, and span 0.04 eV, or 14% of r²SCAN+rVV10's value. RPBE, without dispersion, has the opposite sign to r²SCAN+rVV10.", "zero_point_term_to_add_eV": {"r²SCAN+rVV10": 0.04}}, {"quantity": "reaction energy", "definition": "The energy of the surface after the step less that of the reactants apart. It's negative where the step releases energy.", "eV": {"r²SCAN+rVV10": 1.34, "HSE06-D3(BJ)": 1.47, "rev-vdW-DF2": 1.42, "RPBE": 2.47}, "agreement": "The slab's 3 methods with dispersion agree on the sign, and span 0.13 eV, or 10% of r²SCAN+rVV10's value. RPBE, without dispersion, has the same sign as r²SCAN+rVV10.", "zero_point_term_to_add_eV": {"r²SCAN+rVV10": 0.13}}], "states": {"about": "All of these are r²SCAN+rVV10's, unless a key names another method. An atom's number is its place in the cell, and a bonded neighbour is any atom within about 1.3 times the sum of the covalent radii, which at a saddle can be a mere contact. Energies count from the surface before the step, with any arriving gas far away. Stiff vibrations are the harmonic ones above 1300 cm⁻¹, of the atoms around the reacting bonds alone. A slab's gap and edges are those of the whole thin slab at its k-points, surface states and underside included, so they aren't the material's own. Where a molecule has no bound empty level, its LUMO is a state of its box. The dipole is the whole cell's, and is positive where its positive end is on top. Bader's charges are from VASP's smooth valence density, in basins that critic2 found, and in tests lay up to 0.23 e from those of our DFT code (about 6% of Si's, and 10% of H's). ", "in_order": [{"state": "the surface before the step", "is": "a minimum", "lengths_Å": {"Si85–N99": 1.7}, "stiff_vibrations_per_cm": [3376], "bonded_neighbours_Å": {"Si85": "F157 1.61, N99 1.70, N94 1.71, N79 1.72", "N99": "H132 1.02, Si85 1.70, Si72 1.72"}, "bader_charges_e": {"Si85": 3.15, "N99": -2.02}, "gap_eV": {"r²SCAN+rVV10": 3.86, "HSE06-D3(BJ)": 4.3}, "band_edges_from_the_vacuum_eV": {"r²SCAN+rVV10": {"highest_filled": -4.42, "lowest_empty": -0.56}, "HSE06-D3(BJ)": {"highest_filled": -5.05, "lowest_empty": -0.74}}, "dipole_e_Å": 0.6, "angles_deg": {"Si85–N99–Si72": 126}}, {"state": "the arriving gas", "is": "a molecule of CH₃F", "lengths_Å": {"F162–C158": 1.39}, "stiff_vibrations_per_cm": [1467, 1481, 1483, 3018, 3108, 3110], "bonded_neighbours_Å": {"C158": "H161 1.09, H159 1.09, H160 1.09, F162 1.39", "F162": "C158 1.39"}, "bader_charges_e": {"C158": 0.56, "F162": -0.67}, "homo_lumo_gap_eV": {"r²SCAN+rVV10": 8.3, "HSE06-D3(BJ)": 9.04}}, {"state": "the adsorbed complex", "is": "a minimum off the path, the lowest that was found with the gas whole, which may lie at another site", "energy_eV": -0.29, "lengths_Å": {"F162–C158": 1.4, "F162–H143": 2.17, "F162–H151": 2.21}, "stiff_vibrations_per_cm": [1464, 1473, 1476, 3033, 3133, 3140, 3360], "bonded_neighbours_Å": {"H143": "N139 1.01", "H151": "N148 1.01", "C158": "H161 1.09, H159 1.09, H160 1.09, F162 1.40", "F162": "C158 1.40"}, "bader_charges_e": {"H143": 0.46, "H151": 0.46, "C158": 0.48, "F162": -0.68, "sum over the atoms from the gas": 0.0}, "gap_eV": {"r²SCAN+rVV10": 3.85, "HSE06-D3(BJ)": 4.27}, "dipole_e_Å": 0.65}, {"state": "the surface after the step", "is": "a minimum", "energy_eV": 1.34, "lengths_Å": {"Si85–F162": 1.69, "N99–C158": 1.5, "F162–C158": 2.69, "Si85–N99": 1.9}, "bonded_neighbours_Å": {"Si85": "F157 1.68, F162 1.69, N79 1.76, N94 1.80, N99 1.90", "N99": "H132 1.04, C158 1.50, Si72 1.77, Si85 1.90", "C158": "H160 1.08, H161 1.08, H159 1.09, N99 1.50", "F162": "Si85 1.69"}, "bader_charges_e": {"Si85": 3.17, "N99": -1.69, "C158": 0.32, "F162": -0.86, "sum over the atoms from the gas": -0.49}, "gap_eV": {"r²SCAN+rVV10": 4.04, "HSE06-D3(BJ)": 4.53}, "band_edges_from_the_vacuum_eV": {"r²SCAN+rVV10": {"highest_filled": -4.73, "lowest_empty": -0.69}, "HSE06-D3(BJ)": {"highest_filled": -5.35, "lowest_empty": -0.82}}, "dipole_e_Å": 0.34}]}, "structures": {"about": "Positions in Å of the reacting groups and the atoms that hold them, with the vacuum along +z. The minima and saddles are r²SCAN+rVV10's. The slab is periodic in its plane, so two bonded atoms may be printed a cell apart.", "the surface before the step": "Si72 -1.16 2.40 11.56; N79 1.97 1.39 11.54; Si85 1.54 2.23 12.97; N94 2.19 3.80 13.17; N99 -0.15 2.40 12.95; H132 -0.48 3.10 13.62; F157 2.03 1.41 14.26", "the surface after the step": "Si72 -1.26 2.40 11.48; N79 1.90 1.37 11.61; Si85 1.53 2.06 13.19; N94 2.14 3.75 13.26; N99 -0.20 2.77 12.85; H132 0.05 3.68 12.39; F157 2.74 1.47 14.20; C158 -0.99 3.13 14.07; H159 -0.45 2.83 14.97; H160 -1.94 2.62 14.06; H161 -1.17 4.20 14.10; F162 0.59 0.95 14.06"}, "run_times": ["r²SCAN+rVV10 relaxation in VASP, with the learned potential PET-MAD choosing the steps (157 atoms): 914 s on 16 vCPUs (AMD EPYC).", "r²SCAN+rVV10 single point in VASP, after a rough start in RPBE, 10 runs (157 to 162 atoms): 247 to 471 s each on 32 vCPUs (AMD EPYC, Intel Xeon).", "search for the lowest product with the learned potential PET-MAD and D3(BJ), 2 runs (162 atoms): 570 to 1,170 s each on 16 vCPUs (AMD EPYC).", "search for the step's paths with the learned potential PET-MAD and D3(BJ), 2 runs (162 atoms): 6,332 to 7,117 s each on 16 vCPUs (AMD EPYC, Intel Xeon).", "starts for a second search with the learned potential PET-MAD and D3(BJ), 2 runs (162 atoms): 352 to 618 s each on 8 vCPUs (AMD EPYC, Intel Xeon).", "searches for saddles and their ends with a learned potential, and not DFT, 2 runs (162 atoms): 228 to 420 s each on one shared H100.", "single points on a second search's paths with the learned potential PET-MAD and D3(BJ) (162 atoms): 52 s on 4 vCPUs (Intel Xeon).", "r²SCAN+rVV10 relaxation in VASP, with the learned potential PET-MAD choosing the steps, 9 runs (157 to 162 atoms): 324 to 878 s each on 32 vCPUs (AMD EPYC, Intel Xeon).", "r²SCAN+rVV10 relaxation of a molecule in VASP, with the learned potential PET-MAD choosing the steps (5 atoms): 391 s on 8 vCPUs (AMD EPYC).", "r²SCAN+rVV10 single point of a molecule in VASP, after a rough start in RPBE (5 atoms): 122 s on 8 vCPUs (AMD EPYC).", "r²SCAN+rVV10 search for saddles and their ends in VASP, with the learned potential PET-MAD choosing the steps, 2 runs (162 atoms): 26,647 to 63,070 s each on 32 vCPUs (AMD EPYC).", "rev-vdW-DF2 single point of a molecule in VASP, after a rough start in RPBE (5 atoms): 35 s on 8 vCPUs (AMD EPYC).", "RPBE single point of a molecule in VASP, after a rough start in RPBE (5 atoms): 16 s on 8 vCPUs (AMD EPYC).", "HSE06-D3(BJ) single point of a molecule in VASP, after a rough start in RPBE (5 atoms): 29 s on 8 vCPUs (AMD EPYC).", "rev-vdW-DF2 single point in VASP, after a rough start in RPBE, 4 runs (157 to 162 atoms): 203 to 511 s each on 16 vCPUs (AMD EPYC, Intel Xeon).", "RPBE single point in VASP, after a rough start in RPBE, 4 runs (157 to 162 atoms): 195 to 481 s each on 16 vCPUs (AMD EPYC, Intel Xeon).", "HSE06-D3(BJ) single point in VASP, after a rough start in RPBE, 4 runs (157 to 162 atoms): 328 to 536 s each on 32 vCPUs (AMD EPYC, Intel Xeon).", "r²SCAN+rVV10 force constants by finite differences in VASP, 4 runs (157 to 162 atoms): 4,409 to 10,585 s each on 32 vCPUs (AMD EPYC, Intel Xeon).", "r²SCAN+rVV10 force constants by finite differences in VASP (5 atoms): 581 s on 8 vCPUs (AMD EPYC)."]}